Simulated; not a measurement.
{"formula": "Zr3Co3Ga", "space_group": "Cmcm", "property": "orbital make-up of the electronic states", "method": {"name": "r²SCAN, with Löwdin's projections of the states", "program": "our DFT code", "known_error": "In our tests on 61 crystals, our DFT code and VASP agreed within 0.05 eV on a centre and 1 point on a share nine times in ten, but another choice of orbitals often changes a share by 10 to 60% of itself, and typically moves a centre by 0.1 eV, or by 0.3 for an early metal's d and 0.7 for a metal's p."}, "notes": ["Our DFT code projects the states on free atoms' orbitals, made orthogonal by Löwdin's method, and our own script averages over energy, so counts and shares are approximate.", "A shell's centre is the mean energy of the middle 80% of its filled states, over all its element's atoms, and its marks are the means around their 10% and 90% points. Its count includes its share of the bonds, so a formally empty shell has one too.", "Energies are from the Fermi level, and states are counted down to −12 eV, or −17 for Zr 4d, Ga 4s and Ga 4p. A shell may have gaps between its marks, so its centre is a mean and needn't be a level. Weight in a distant band can pull a mark far out, and the centre too.", "Densities of states are of both spins, and are converged to about 5%, except beside narrow peaks and in dips. Those at the Fermi level are averaged over about 0.1 eV, so beside a steep edge they take in its tail.", "The rest of the states lies in shells that aren't named, such as most elements' outer s, or in no orbital, as between the atoms. Most metals' empty p shells aren't projected on, so their neighbours' counts and shares take in part of that weight.", "The remaining notes are on the crystal's structure and ground state.", "r²SCAN puts the magnetic metals Cr, Fe and Co too low in energy beside many of their compounds, so one that has been made can seem unstable, most of all where that element is among its competing phases."], "structure": {"cell": {"a": 4.003, "b": 9.091, "c": 12.198}, "sites": [["Zr", "4c", 0, 0.0121, 0.25], ["Zr", "8f", 0, 0.298, 0.1052], ["Co", "4c", 0, 0.74, 0.25], ["Co", "8f", 0, 0.4092, 0.5935], ["Ga", "4a", 0, 0, 0]], "relaxed_in": "r²SCAN", "starting_structure": "a calculated one from the Alexandria database"}, "values": {"filled_shells": {"Zr 4d": {"electrons_per_atom": 3.1, "centre_eV": -2.26, "lower_mark_eV": -4.3, "upper_mark_eV": -0.5}, "Co 3d": {"electrons_per_atom": 7.9, "centre_eV": -1.91, "lower_mark_eV": -3.1, "upper_mark_eV": -0.7}, "Ga 4s": {"electrons_per_atom": 1.2, "centre_eV": -7.38, "lower_mark_eV": -8.5, "upper_mark_eV": -3.4}, "Ga 4p": {"electrons_per_atom": 2.5, "centre_eV": -3.19, "lower_mark_eV": -5.2, "upper_mark_eV": -0.8}}, "states_at_the_fermi_level_per_eV_per_atom": 0.68, "mean_states_per_eV_per_atom_in_ranges_from_the_fermi_level": {"−1.5 to 0 eV": 1.15, "−0.3 to 0 eV": 0.64, "0 to 0.3 eV": 0.83, "0 to 1.5 eV": 0.93}, "shares_at_the_fermi_level_percent": {"Zr 4d": 44, "Co 3d": 37, "Ga 4p": 8, "the rest": 10}, "states_at_the_fermi_level_per_eV_per_atom_of_its_element": {"Zr 4d": 0.71, "Co 3d": 0.59, "Ga 4s": 0.023, "Ga 4p": 0.37}}, "ground_state": {"method": "r²SCAN", "program": "our DFT code", "energy_above_hull_meV_per_atom": 86, "magnetic_order": "none"}, "notes_on_the_results": {"notes": ["Within 1.5 eV of the Fermi level the density of states, per eV and atom and averaged over about 0.1 eV, is highest (2.01) at the lower end of that range. Within 1.5 eV of the Fermi level it is lowest (0.63) at −0.20 eV."]}, "run_times": {"this_property": ["Our DFT code, r²SCAN single point with density of states (14 atoms, 300 k-points, 1,944-point k-mesh for the density of states): 66 s on 16 vCPUs (AMD EPYC)."]}}